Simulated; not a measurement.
{"step": "TiNF3* → TiF3* + N*", "face": "TiN(100)", "about": "Part of a network of reactions for the thermal atomic layer deposition of TiN on itself. The slab was cut from the crystal at rev-vdW-DF2's lattice (a = 4.230 Å), and is 6.4 Å thick, with its lowest 50% of atoms held and N and Ti outermost. In rev-vdW-DF2 it had the lowest surface energy of 6 endings with the film's own formula, of 6 low-index faces that aren't polar, each in its smallest cell. In rev-vdW-DF2's tests of this slab with Cl, CO and an adatom, a finer k-mesh than the energies' moved an energy of adsorption by up to 0.03 eV (1.4%), a wider cell (where the site was the same) by 0.010 eV (0.5%), and more held layers by 0.12 eV (6.2%), where the percentages are of those energies' mean size. Its low work function can bring the program's warning of density in the vacuum, but 7.5 Å more vacuum moved the energies of NH₃, NH₂ and Br by under 0.001 eV (0.1% of their binding). Vibrations are taken on a rigid slab, so by the reduced mass the stretch of a bond to one of its N, other than H's, can be a quarter or more too low.", "method": "Plane-wave PAW DFT in our DFT code. rev-vdW-DF2 made the structures and vibrations, from starts that learned potentials proposed, and r²SCAN+rVV10, optB88-vdW and RPBE are single points on those structures. optB88-vdW is close kin to rev-vdW-DF2, so their agreement shows little, and RPBE has no dispersion, so it binds large fragments too weakly. A star marks what is adsorbed. Each fragment is alone in its cell on a clean face, where a film that grows is crowded and rough. Energies are electronic, with no zero-point energy unless they say so. The slab is Ti48N48, with its lowest 48 atoms held, in a cell of 1.07 nm² by 22.5 Å, with a dipole correction. Its k-mesh is 2×2 shifted for structures and 3×3 for energies, which are extrapolated from a Gaussian smearing of 0.2 eV. Each energy had a search for lower electronic states. rev-vdW-DF2's also tested for a magnet, and the other methods have spin only where it found one. Wavenumbers are with the slab held still, so by the reduced mass the stretch of a bond to one of its atoms is too low, by up to about half where that atom is much the lighter. Reactants and products are each at their lowest found, and apart, from runs that aren't among those timed here. Atoms count as bonded within 1.22 times the sum of their covalent radii plus 0.1 Å, and hollows of different stacking aren't told apart.", "search": "The learned potential PET-MAD began 18 scans and 40 guesses with the bonds half made, and refined the lowest, which it also tried at 24 other places. Another learned potential climbed from 32 copies of the lowest tops. DFT tried 3 of the lowest paths, and a lower one may exist. Moves between sites and conformers are taken to be faster than the step. One calculator jumped between all these structures, which is the likely cause of any warning on its trajectory's energy.", "known_errors": ["Against 15 barriers of small molecules on Ru, Rh, Ir and NiAl, derived from measurements (three are those of functionals that match molecular beams, one of them RPBE), the mean absolute error was 0.41 eV (46% of the mean size) in rev-vdW-DF2, 0.50 (55%) in r²SCAN+rVV10, 0.35 (39%) in optB88-vdW and 0.16 (18%) in RPBE. On average rev-vdW-DF2 put the 7 from the gas 0.56 eV (77%) too low, the 5 splittings on the surface 0.29 eV (31%) too low and the 3 recombinations 0.28 eV (22%) too high. In rev-vdW-DF2, 29 differences between them of over 0.2 eV (0.87 on average) were 58% off, and 86% had the right sign. So rev-vdW-DF2 missed our pass mark (0.2 eV and 25%, with differences under 50% off and 85% right in sign). RPBE met it. Trends between faces are barely tested. No measured case had a halogen, a precursor or a large ligand, or was on Mo or a silicide.", "In all 26 whole reactions that were checked against tabulated enthalpies (of metal halides, carbonyls and RuO₄), all four methods put the way from the gaseous precursor to the film too far uphill, by a mean 1.6 to 1.9 eV a molecule (47% to 57% of the mean size). Their spread doesn't show this error, and how it's shared among the steps is unknown.", "A random 162 steps were searched again on PET-MAD alone, about three times as hard and from another seed. In rev-vdW-DF2 its top was over 0.1 eV lower (about 14% of a typical barrier) in 24, and that much higher in 11. Only 10 of the lower ones were converged saddles that lead to the products, and those were at most 0.5 eV lower.", "As a test of the program alone, VASP made r²SCAN+rVV10 single points on the same structures for 1099 steps of smaller fragments without spin. Its barriers differed from our DFT code's by a mean 0.004 eV (0.6% of their mean size), and by at most 0.03."], "outcome": "The top is a saddle that was converged on DFT's forces, with a negative curvature along its mode. DFT relaxations from its two sides gave the structures before and after it. Those could stop at 0.05 eV/Å, so either may be a shelf and no true minimum.", "top_above_the_reactants_eV": {"rev-vdW-DF2": 2.53, "r²SCAN+rVV10": 2.98, "optB88-vdW": 2.69, "RPBE": 2.49, "range": "0.49 eV, 18% of their mean size (0.45 eV without RPBE)"}, "reaction_energy_eV": {"rev-vdW-DF2": 2.6, "r²SCAN+rVV10": 3.0, "optB88-vdW": 2.74, "RPBE": 2.61, "range": "0.40 eV, 15% of their mean size (0.40 eV without RPBE)", "signs": "agree"}, "rates": {"about": "By transition-state theory, at kT/h over the highest in free energy of the top and the two sides, with no tunnelling, diffusion or count of equivalent paths. Where two fragments meet, a constant is per site, and is to be multiplied by both coverages. The adsorbate's atoms vibrate harmonically on a rigid slab, with imaginary modes and those under 50 cm⁻¹ raised to that, which understates the entropy of what is loosely bound.", "°C": [200, 300, 400], "forward": {"rev-vdW-DF2_zero_point_change_to_the_top_eV": -0.03, "rev-vdW-DF2_prefactor_over_the_top_at_300_°C_per_s": "3.2e+13", "log10_rate_constant_per_s": {"rev-vdW-DF2": [-13.6, -8.7, -5.3], "r²SCAN+rVV10": [-17.9, -12.4, -8.5], "optB88-vdW": [-15.1, -9.9, -6.3], "RPBE": [-13.7, -8.8, -5.3], "range": [4.3, 3.7, 3.2], "range_without_RPBE": [4.3, 3.7, 3.2]}}, "backward": {"rev-vdW-DF2_zero_point_change_to_the_top_eV": -0.01, "rev-vdW-DF2_prefactor_over_the_top_at_300_°C_per_s": "4.9e+12", "log10_rate_constant_per_s": {"rev-vdW-DF2": [13.0, 13.1, 13.1], "r²SCAN+rVV10": [12.9, 12.9, 12.9], "optB88-vdW": [13.0, 13.1, 13.1], "RPBE": [13.0, 13.1, 13.1], "range": [0.1, 0.2, 0.2], "range_without_RPBE": [0.1, 0.2, 0.2]}}}, "in_rev-vdW-DF2": {"apart": {"TiNF3*": "Ti to 1 N and 4 Ti; F to 1 Ti (×3); N to 1 Ti", "TiF3*": "Ti to 1 N and 4 Ti; F to 1 Ti (×3)", "N*": "N to 1 N and 2 Ti"}, "along_the_path": {"before": {"eV_against_the_top_on_the_structures_mesh": -0.33, "parting_Ti1–N5_Å": 1.93, "bonded": "Ti to 1 N and 4 Ti; F to 1 Ti (×2); N to 1 N and 2 Ti"}, "top": {"eV_against_the_top_on_the_structures_mesh": 0.0, "parting_Ti1–N5_Å": 2.79, "bonded": "Ti to 1 N and 4 Ti; F to 1 Ti (×2); N to 1 N and 2 Ti"}, "after": {"eV_against_the_top_on_the_structures_mesh": 0.0, "parting_Ti1–N5_Å": 3.06, "bonded": "Ti to 1 N and 4 Ti; F to 1 Ti (×2); N to 1 N and 2 Ti"}}, "at_the_top": {"bonds_to_the_slab_Å": {"Ti1–N(s)": [1.92], "Ti1–Ti(s)": [2.83, 2.98, 3.06, 3.31], "F2–Ti(s)": [2.19], "F3–Ti(s)": [2.15], "N5–N(s)": [1.4], "N5–Ti(s)": [2.02, 2.13]}, "own_bonds_Å": {"Ti1–F2": 1.92, "Ti1–F3": 1.89, "Ti1–F4": 1.81}, "bader_charge_e": -0.94, "bader_charges_e": {"Ti1": 1.98, "F2": -0.72, "F3": -0.71, "F4": -0.68, "N5": -0.8}, "work_function_eV": {"clean": 3.17, "with_it": 4.01}, "d_band_centre_of_the_bonded_atoms_when_clean_eV": 0.79, "largest_move_of_a_slab_atom_Å": 0.2, "wavenumbers_cm-1": "36 83 100 117 157 196 230 254 301 337 434 490 539 666 677", "structure_Å": "Ti1 0.00 0.00 1.96; F2 1.78 0.71 2.12; F3 0.55 -1.81 2.03; F4 -1.08 1.12 2.88; N5 -2.14 -1.60 1.15; Ti(s) -0.38 2.53 -0.14; Ti(s) 2.18 0.81 -0.04; Ti(s) -2.16 0.00 -0.09; Ti(s) 0.61 -1.83 -0.11; N(s) 0.01 0.32 0.07; Ti(s) -3.68 -2.49 -0.03; N(s) -1.52 -2.16 0.02"}}, "notes": ["In rev-vdW-DF2, optB88-vdW, RPBE the top lies below the reactants or the products, so the barrier is only the rise to the higher of those."], "doubts": ["Some of these results are doubtful; see the notes after them."], "notes_on_the_results": {"doubts": ["On a rigid slab the saddle has no imaginary mode, so its lowest one is left out of the rates."]}, "run_times": ["a search for a fragment's poses with the learned potential PET-MAD (101 atoms): 580 s on 16 vCPUs (AMD EPYC).", "a search for a step's saddles with the learned potential PET-MAD (101 atoms): 646 s on 16 vCPUs (Intel Xeon).", "rev-vdW-DF2 search for a saddle and its ends in our DFT code, with the learned potential PET-MAD choosing the steps, 2 runs (101 atoms): 608 to 1,206 s each on 16 vCPUs (AMD EPYC, Intel Xeon).", "rev-vdW-DF2 relaxation of a slab in our DFT code (96 atoms): 72 s on 16 vCPUs (Intel Xeon).", "rev-vdW-DF2 single point on a slab in our DFT code, with a search for lower electronic states, 2 runs (96 atoms): 50 to 317 s each on 16 vCPUs (AMD EPYC, Intel Xeon).", "r²SCAN+rVV10 single point on a slab in our DFT code, with a search for lower electronic states, 2 runs (96 to 101 atoms): 131 to 178 s each on 16 vCPUs (AMD EPYC).", "optB88-vdW single point on a slab in our DFT code, with a search for lower electronic states, 2 runs (96 to 101 atoms): 67 to 105 s each on 16 vCPUs (Intel Xeon).", "RPBE single point on a slab in our DFT code, with a search for lower electronic states, 2 runs (96 to 101 atoms): 47 to 63 s each on 16 vCPUs (AMD EPYC, Intel Xeon).", "searches for saddles and their ends with a learned potential, and not DFT (101 atoms): 18 s on one shared H100.", "rev-vdW-DF2 single point on a slab in our DFT code, with a search for lower electronic states (101 atoms): 282 s on 32 vCPUs (Intel Xeon).", "rev-vdW-DF2 force constants of an adsorbate by finite differences in our DFT code (101 atoms): 707 s on 16 vCPUs (AMD EPYC)."]}